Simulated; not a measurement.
{"formula": "RbTl2MnCl5", "space_group": "I4/mcm", "property": "band gap", "method": {"name": "HSE06, without phonons or spin–orbit coupling, but for the values that name the coupling", "program": "dft", "known_error": "In our tests on 44 magnetic insulators of 3d metals, HSE06 missed the measured gap, mostly an edge of absorption, by 0.7 eV on average, and was usually too wide."}, "notes": ["Excitations within a partly filled d shell can absorb light far below this gap.", "That is with the moments along c, and is only an estimate, since a magnet's band edges may be other states in the two methods.", "Coordinates of k are in the reciprocal axes of the conventional cell.", "The remaining notes are on the crystal's structure and ground state.", "r²SCAN+U+rVV10 can choose the wrong magnetic order, or give one to a crystal that really has none."], "structure": {"cell": {"a": 8.273, "c": 14.864}, "sites": [["Rb", "4a", 0, 0, 0.25], ["Tl", "8h", 0.1558, 0.6558, 0], ["Mn", "4b", 0, 0.5, 0.25], ["Cl", "4c", 0, 0, 0], ["Cl", "16l", 0.1587, 0.6587, 0.3477]], "relaxed_in": "r²SCAN+U+rVV10 (U = 1.7 eV on Mn)", "starting_structure": "a calculated one from the Alexandria database"}, "values": {"band_gap_eV": 4.02, "gap_type": "direct", "valence_top_at": "zone-boundary point k = (0, 0, 1)", "conduction_bottom_at": "zone-boundary point k = (0, 0, 1)", "least_direct_gap_eV": 4.02, "band_gap_with_spin_orbit_eV": 3.78, "sizes_of_the_largest_moments_within_atomic_spheres_μB": {"Mn": 4.32}}, "ground_state": {"method": "r²SCAN+U+rVV10", "program": "dft", "energy_above_hull_meV_per_atom": 19, "band_gap_eV": 3.5, "band_gap_with_spin_orbit_eV": 3.26, "magnetic_order": "antiferromagnetic"}, "notes_on_the_results": {"notes": ["The gap with spin–orbit coupling is HSE06's, less the 0.24 eV that the coupling takes from the gap in r²SCAN+U+rVV10 on this structure."]}, "run_times": {"this_property": ["HSE06 single point with band energies (18 atoms, 16 k-points, bands at 2 k-points, spin-polarised): 72 s on 16 vCPUs (Intel Xeon)."]}}